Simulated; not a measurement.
{"formula": "C9H10N2S", "space_group": "P-1", "property": "spin–orbit splittings at the band edges", "method": {"name": "r²SCAN with spin–orbit coupling", "program": "dft", "known_error": "In our tests on 11 semiconductors with no atom heavier than tellurium, r²SCAN's split-off energies were typically 5% under the measured ones (in Carrier and Wei, arXiv:cond-mat/0403409), while its gaps are usually too narrow, and its spin splittings have had only one test against measurement (Sakano et al., arXiv:1205.3005)."}, "notes": ["The bands, and so the gap, were made self-consistent with spin–orbit coupling, with no atom moved.", "The crystal has an inversion, which with time reversal keeps every level twofold, so no band's spins are split.", "Coordinates of k are in the reciprocal axes of the conventional cell.", "The remaining notes are on the crystal's structure and ground state.", "In a crystal of molecules, the gap in r²SCAN+rVV10 was typically 35 to 45% narrower than by G₀W₀ in our tests."], "values": {"r²SCAN_gap_without_the_coupling_eV": 2.61, "r²SCAN_gap_with_the_coupling_eV": 2.61, "valence_top_at": "near k = (0.5, 0.08, 0)", "conduction_bottom_at": "zone-boundary point k = (0.5, 0, 0.5)", "valence_spin_splitting_meV": 0, "valence_spin_splitting_coefficient_α_eV_Å": 0, "conduction_spin_splitting_meV": 0, "conduction_spin_splitting_coefficient_α_eV_Å": 0}, "structure": {"cell": {"a": 6.698, "b": 6.986, "c": 9.426, "alpha": 89.45, "beta": 86.11, "gamma": 65.29}, "sites": [["C", "2i", 0.0052, 0.2544, 0.1767], ["C", "2i", 0.0062, 0.7426, 0.5577], ["C", "2i", 0.0754, 0.7765, 0.3204], ["C", "2i", 0.1364, 0.1901, 0.7102], ["C", "2i", 0.1697, 0.6839, 0.9289], ["C", "2i", 0.2089, 0.2295, 0.4614], ["C", "2i", 0.2801, 0.194, 0.5977], ["C", "2i", 0.3388, 0.6279, 0.6938], ["C", "2i", 0.3837, 0.5479, 0.8437], ["H", "2i", 0.1279, 0.6053, 0.019], ["H", "2i", 0.194, 0.7789, 0.2367], ["H", "2i", 0.1734, 0.8293, 0.9697], ["H", "2i", 0.1873, 0.1623, 0.8183], ["H", "2i", 0.3146, 0.2352, 0.3715], ["H", "2i", 0.38, 0.7618, 0.6732], ["H", "2i", 0.4218, 0.5096, 0.6103], ["H", "2i", 0.4133, 0.3817, 0.8491], ["H", "2i", 0.4475, 0.1692, 0.6156], ["H", "2i", 0.4739, 0.4343, 0.1202], ["N", "2i", 0.0969, 0.7038, 0.6913], ["N", "2i", 0.1468, 0.7439, 0.451], ["S", "2i", 0.2726, 0.1434, 0.1252]], "relaxed_in": "r²SCAN+rVV10", "starting_structure": "a measured one from the Crystallography Open Database"}, "ground_state": {"method": "r²SCAN+rVV10", "program": "dft", "energy_above_hull_meV_per_atom": 184, "magnetic_order": "none"}, "notes_on_the_results": {"notes": ["Without the coupling, neither edge is a threefold level that lies clear of the other bands, so no split-off energy is given.", "The remaining notes are on the crystal's structure and ground state.", "Its volume ends 8% smaller than in the measured structure from which it began. The calculation leaves out thermal and zero-point expansion."]}, "run_times": {"this_property": ["r²SCAN single point, 2 runs (44 atoms): 6 s (24 k-points) and 12 s (100 k-points) on 16 vCPUs (AMD EPYC).", "r²SCAN single point with band energies, 3 runs (44 atoms, 24 k-points): from 11 s (bands at 44 k-points) to 12 s (bands at 15 k-points) on 16 vCPUs, summing to 35 s.", "r²SCAN+SOC single point with band energies (44 atoms, 24 k-points, with a search for the band edges over many further k-points): 49 s on 16 vCPUs (Intel Xeon).", "Together these used 27 vCPU-minutes."]}}